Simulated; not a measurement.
{"formula": "Dy9Sb5O5", "space_group": "P4/n", "property": "Mössbauer parameters", "of": {"nucleus": "121Sb"}, "method": {"name": "r²SCAN", "program": "our DFT code", "known_error": "In our tests its isomer shifts missed 16 measured ones by 0.5 mm/s on average, and its quadrupole couplings missed 83 measured ones of various elements, three of them Sb's, by 10% in the median."}, "notes": ["The parameters are for atoms at rest. Velocities are for the γ ray of 37.13 keV. The coupling is eQVzz, for the ground level's tabulated quadrupole moment Q of −543 mb (Stone, IAEA, INDC(NDS)-0833, 2021). A site's number counts its element's sites in the structure's order.", "The isomer shift is against InSb, from the density at the nucleus by a straight line that is fitted to the measured shifts of 16 sites. In our tests that line put InSb itself at +0.47 mm/s, and not at zero. How well it ranks similar crystals hasn't been tested. Any hyperfine field from the 4f moments of Dy is left out.", "Spin–orbit coupling is left out, which can move the gradients at and beside Sb. In our tests it moved some heavy elements' by next to nothing, and Bi's in Bi₂Se₃ by over half.", "The remaining notes are on the crystal's structure and ground state.", "Dy is calculated as trivalent, with its 4f electrons held in the core, so their moment and levels are left out. Its PAW file is pslibrary's, regenerated with an added f projector that was set by agreement with VASP.", "The ground state's values with spin–orbit coupling are our DFT code's without it, plus the changes that VASP finds in r²SCAN, since our DFT code can't add it with our PAW files that hold 4f electrons in the core."], "caution": "Some of these results are doubtful; see the notes after them.", "values": {"sites": {"Sb1": {"isomer_shift_mm_per_s": 1.59, "quadrupole_coupling_mm_per_s": 0.11}, "Sb2": {"isomer_shift_mm_per_s": 1.73, "quadrupole_coupling_mm_per_s": -1.32, "Vzz_1e21_V_per_m2": 3.02, "asymmetry": 0.44, "Vzz_axis": "at 82° to its shortest bond (to Dy)"}}, "mean_isomer_shift_mm_per_s": 1.7}, "structure": {"origin_choice": 2, "cell": {"a": 9.821, "c": 8.834}, "sites": [["Dy", "2c", 0.25, 0.25, 0.1725], ["Dy", "8g", 0.0242, 0.1672, 0.5015], ["Dy", "8g", 0.0447, 0.6459, 0.1592], ["Sb", "2c", 0.25, 0.25, 0.8191], ["Sb", "8g", 0.0543, 0.6542, 0.8021], ["O", "2c", 0.25, 0.25, 0.4356], ["O", "8g", 0.0245, 0.6299, 0.4134]], "relaxed_in": "r²SCAN", "starting_structure": "a measured one from the Crystallography Open Database"}, "ground_state": {"method": "r²SCAN", "program": "our DFT code", "energy_above_hull_meV_per_atom": 0, "magnetic_order_without_4f_moments": "none"}, "notes_on_the_results": {"notes": ["At Sb1, a coarser mesh of k-points changes the quadrupole coupling by 0.08 mm/s.", "So its gradient, in 10²¹ V/m², isn't given as a value: Vzz = −0.26 along c (along its bonds to Dy and O) and η = 0.", "At Sb2, a coarser mesh of k-points changes the quadrupole coupling by 0.07 mm/s.", "By Löwdin's projections, Sb1's valence shell holds 1.52 s and 3.99 p electrons, of which the p orbital along the axis of Vzz holds 1.35 electrons, and the two across it 1.32 each on average; Sb2's valence shell holds 1.52 s and 4.02 p electrons, of which the p orbital along the axis of Vzz holds 1.32 electrons, and the two across it 1.35 each on average. These counts move charge from anions to cations, so they compare only between sites with like neighbours, and to about 0.03 electron. In our tests an imbalance of under 0.2 electron followed the gradient poorly. In a few test crystals an s electron was worth about −19 mm/s of shift, and a p electron +1."]}, "run_times": {"this_property": ["Our DFT code, r²SCAN single point with electric field gradients, 2 runs (38 atoms): 27 s (72 k-points) and 52 s (128 k-points) on 16 vCPUs.", "Our DFT code, r²SCAN single point (38 atoms, 108 k-points): 63 s on 16 vCPUs (Intel Xeon).", "Together these used 38 vCPU-minutes."]}}